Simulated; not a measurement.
{"formula": "Ca2Pt8P", "space_group": "Amm2", "property": "Bader charges", "method": {"name": "r²SCAN, with Bader's analysis of the density", "program": "our DFT code", "known_error": "In our tests on over 100 crystals, our DFT code's and VASP's mean charges of an element differed by 0.01 e in the median, and by about 0.3 e at most, in perchlorates, where our DFT code's match a calculation with all the electrons."}, "notes": ["Sites are numbered by element in the order of the structure's list, and are given only where an element's atoms differ by 0.05 e or more.", "A Bader charge is not an oxidation state: in a salt it's usually smaller, and in an alloy it also counts how the atoms share the space.", "Our own script averages the atoms' charges, and gives any maximum of the density on a bond between two like atoms of a non-metal or metalloid to those atoms.", "Electrons between the atoms, as in an electride, count as an atom's unless the density has a maximum there.", "The values leave out spin–orbit coupling."], "values": {"mean_charges_e": {"Ca": 1.49, "Pt": -0.41, "P": 0.33}, "charges_of_unlike_sites_e": {"Pt1": -0.34, "Pt2": -0.76, "Pt3": -0.39, "Pt4": -0.37, "Pt5": -0.34}, "mean_basin_volumes_Å3": {"Ca": 12.9, "Pt": 19.9, "P": 13.0}}, "structure": {"cell": {"a": 4.245, "b": 17.352, "c": 5.377}, "sites": [["Ca", "4d", 0, 0.1219, 0], ["Pt", "2a", 0, 0, 0.4884], ["Pt", "2b", 0.5, 0, 0.8659], ["Pt", "4d", 0, 0.2007, 0.5015], ["Pt", "4e", 0.5, 0.1095, 0.4965], ["Pt", "4e", 0.5, 0.2479, 0.757], ["P", "2b", 0.5, 0, 0.2708]], "relaxed_in": "r²SCAN", "starting_structure": "a calculated one, made by putting other elements into a structure from the Materials Project or the Crystallography Open Database and relaxing it with the learned potential PET-OMat"}, "ground_state": {"method": "r²SCAN", "program": "our DFT code", "energy_above_hull_meV_per_atom": 0, "magnetic_order": "none"}, "run_times": {"this_property": ["Our DFT code, r²SCAN single point with Bader charges (11 atoms, 432 k-points): 73 s on 4 vCPUs (AMD EPYC)."]}}